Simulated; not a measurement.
{"formula": "CsRbFe2Se4", "space_group": "C2", "property": "band gap", "method": {"name": "HSE06, without phonons or spin–orbit coupling", "program": "dft", "known_error": "In our tests on 44 magnetic insulators of 3d metals, HSE06 missed the measured gap, mostly an edge of absorption, by 0.7 eV on average, and was usually too wide."}, "notes": ["The least direct gap is taken within one spin.", "HSE06 can open a false gap in a magnetic chalcogenide, pnictide or intermetallic compound of V, Cr, Fe, Co or Ni that is really a metal, or make a real gap far too wide: in one of our tests three times the measured one.", "Coordinates of k are in the reciprocal axes of the conventional cell.", "The remaining notes are on the crystal's structure and ground state.", "r²SCAN+rVV10 can choose the wrong magnetic order, or give one to a crystal that really has none."], "values": {"band_gap_eV": 2.08, "gap_type": "indirect", "valence_top_at": "zone-boundary point k = (0, 0, 0.5)", "conduction_bottom_at": "zone-boundary point k = (0.5, 0.5, 0)", "least_direct_gap_eV": 2.35, "least_direct_gap_at": "zone-boundary point k = (0, 0, 0.5)"}, "structure": {"cell": {"a": 7.516, "b": 12.268, "c": 5.718, "beta": 112.31}, "sites": [["Cs", "2a", 0, 0, 0], ["Rb", "2b", 0, 0.7161, 0.5], ["Fe", "2a", 0, 0.357, 0], ["Fe", "2b", 0, 0.3534, 0.5], ["Se", "4c", 0.1881, 0.4646, 0.3468], ["Se", "4c", 0.1944, 0.2484, 0.8495]], "relaxed_in": "r²SCAN+rVV10", "starting_structure": "a calculated one from the Open Quantum Materials Database"}, "ground_state": {"method": "r²SCAN+rVV10", "program": "dft", "energy_above_hull_meV_per_atom": 4, "band_gap_eV": 1.11, "magnetic_order": "ferrimagnetic"}, "notes_on_the_results": {"notes": ["Both edges belong to the spin of the positive moments.", "The remaining notes are on the crystal's structure and ground state.", "Its opposed Fe moments are equal, as in an antiferromagnet, and it counts as ferrimagnetic only because no symmetry relates their sites."]}, "run_times": {"this_property": ["HSE06 single point with band energies (8 atoms, 30 k-points, bands at 5 k-points, spin-polarised): 35 s on 16 vCPUs (Intel Xeon)."]}}